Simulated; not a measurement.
{"material": "amorphous Ta₇₈Si₂₂ oxide", "nominal_atomic_percent": {"O": 70.5, "Si": 6.49, "Ta": 23.01}, "how_its_cells_were_made": "The learned potential PET-MAD-S 1.6 cooled 6 melts of about 100 atoms (starting temperature 4100 to 4500 K) at 90 to 98 K/ps, with its pressure corrected to DFT's, to 45% of their starting temperature, and then to 300 K in a few ps. VASP, in r²SCAN+rVV10 without spin, then relaxed each glass's atoms and volume at 0 K. Springs kept the hot anions from pairing. So fast a quench leaves more disorder than a real glass has, and the composition may really crystallise or unmix.", "cell": "Number 1 of 6. One cell's values scatter about the glass's.", "atoms_in_the_cell": {"O": 72, "Si": 6, "Ta": 24}, "structure": {"method": "A learned potential's quench, last relaxed in r²SCAN+rVV10 by our DFT code.", "cubic_cell_side_angstrom": 11.223, "positions_angstrom": {"O": [[0.15, 8.7, 1.32], [4.52, 6.81, 7.82], [9.82, 6.68, 10.42], [8.64, 2.08, 8.17], [4.77, 9.57, 7.19], [1.99, 1.55, 2.13], [1.62, 3.62, 6.64], [4.69, 7.15, 5.13], [10.51, 9.79, 6.7], [4.94, 4.62, 5.76], [7.13, 5.46, 9.81], [9.91, 4.94, 4.28], [2.57, 5.9, 5.93], [4.66, 10.87, 4.1], [8.42, 1.49, 0.19], [7.44, 0.11, 4.61], [3.94, 0.31, 0.99], [3.78, 4.12, 8.38], [1.97, 7.22, 2.61], [1.89, 5.88, 8.47], [10.22, 3.34, 6.39], [7.22, 8.05, 10.78], [4.32, 4.43, 1.08], [3.56, 5.2, 3.64], [9.28, 8.38, 8.54], [8.16, 10.6, 7.3], [6.64, 6.22, 1.2], [10.93, 7.68, 3.93], [4.4, 7.02, 1.84], [1.05, 2.61, 0.13], [0.65, 0.06, 0.49], [6.16, 3.21, 10.01], [10.38, 0.02, 9.15], [7.62, 4.71, 5.78], [2.4, 10.14, 2.64], [1.79, 8.93, 5.0], [4.23, 2.01, 3.47], [8.3, 9.82, 2.7], [4.42, 8.96, 0.39], [6.38, 2.54, 5.03], [6.19, 8.65, 2.92], [10.55, 6.14, 1.53], [9.21, 10.07, 0.15], [2.01, 6.45, 11.19], [8.97, 9.25, 4.8], [9.75, 1.03, 5.52], [2.1, 10.12, 7.36], [9.96, 3.26, 1.57], [0.06, 5.69, 6.71], [8.16, 7.23, 3.34], [0.37, 0.93, 7.03], [3.27, 8.59, 9.27], [6.43, 10.27, 0.74], [6.72, 1.11, 2.23], [1.46, 4.54, 2.05], [9.04, 3.64, 10.33], [3.57, 2.25, 10.36], [0.41, 2.65, 3.92], [5.0, 10.84, 9.85], [8.8, 5.13, 8.07], [6.92, 8.56, 5.42], [4.73, 6.14, 10.45], [1.95, 0.71, 5.05], [9.19, 7.04, 6.04], [11.2, 10.41, 4.0], [7.35, 3.76, 1.1], [7.1, 7.7, 7.76], [4.02, 1.08, 7.85], [6.3, 3.29, 7.55], [0.43, 8.56, 10.03], [9.43, 0.76, 2.48], [2.29, 11.18, 9.82]], "Si": [[4.9, 10.49, 0.19], [1.57, 5.25, 7.0], [8.7, 3.04, 0.58], [6.31, 3.82, 5.98], [7.6, 8.71, 3.84], [3.94, 5.71, 5.13]], "Ta": [[0.58, 2.96, 1.98], [5.97, 1.07, 3.91], [7.84, 3.72, 8.89], [9.36, 11.05, 4.09], [3.09, 5.73, 1.92], [3.37, 6.76, 9.35], [9.84, 6.45, 3.22], [5.89, 8.02, 1.2], [0.24, 7.18, 0.14], [8.07, 11.2, 1.26], [10.91, 10.21, 10.61], [2.33, 1.17, 0.1], [8.2, 7.12, 9.55], [9.5, 5.17, 6.2], [0.95, 10.32, 5.94], [1.18, 8.81, 3.13], [5.47, 7.97, 6.68], [5.96, 4.79, 0.21], [3.07, 0.54, 3.5], [8.65, 8.72, 6.75], [3.59, 10.52, 8.52], [4.61, 2.66, 8.82], [9.57, 0.58, 7.51], [0.46, 2.41, 5.79]]}}, "density": {"method": "The volume that VASP's r²SCAN+rVV10 gave after the learned potential's quench.", "known_error": "It was 4% from the measured density (root mean square) in 45 oxide glasses and dense films.", "g_per_cm3": 6.65}, "thermal_conductivity": {"method": "Calculated by the harmonic theory of Allen and Feldman, in r²SCAN+rVV10 without spin, by our plane-wave PAW DFT code. That relaxed the cell's atoms again at its volume, to 0.003 eV/Å, and found its force constants by perturbation theory, at 500 eV and Γ. They were interpolated to 4×4×4 wavevectors, with the long-ranged forces of the Born charges. A mode's diffusivity sums its couplings to the others by the heat flux, and we gave that sum's delta function a Gaussian's standard deviation of 1.1 meV, which is four spacings of the lower half of the modes. The modes have Bose–Einstein statistics, and the structure is frozen at every temperature. Anharmonicity, the long free paths of sound waves, any electrons' heat and a film's interfaces are left out.", "known_error": "It usually reads low, and it failed its check on films. For about 55 bulk oxide glasses at room temperature, it gave a median 0.8 of the measured value, and 0.65 to 1.1 for eight in ten. About a quarter of those were measured as diffusivities, which we multiplied by our own heat capacities. For 19 oxide and nitride films the median was 0.8 too, but that range was 0.5 to 1.6, and it predicted the changes between one laboratory's films no better than assuming none. In–Zn and In–Ga–Zn oxides read 0.45 to 0.75, and no oxide of Hf or Zr could be checked. Other temperatures are nearly unchecked, and the cold values can be much lower still, as Si₃N₄'s was at 100 K.", "cautions": ["Some of these results are doubtful; see the notes after them."], "at_300_k_w_per_m_k": 0.686, "along_x_y_and_z_at_300_k_w_per_m_k": [0.695, 0.723, 0.639], "by_temperature_w_per_m_k": {"100 K": 0.374, "150 K": 0.489, "200 K": 0.572, "250 K": 0.636, "300 K": 0.686, "400 K": 0.754, "500 K": 0.796, "600 K": 0.822}, "notes_on_the_results": {"cautions": ["In this cell, some interpolated modes away from Γ are imaginary, and are left out.", "In this cell, halving or doubling the Gaussian changes the value at 300 K by 12%.", "In this cell, halving or doubling the Gaussian changes the value at 100 K by 23%."]}}, "dielectric_response": {"method": "Perturbation theory in r²SCAN+rVV10 by our DFT code, on a shifted 2×2×2 mesh, with the ions' part from the harmonic modes at Γ. One soft mode can dominate that part in a cell.", "known_error": "These weren't themselves checked against measurements. In 356 oxide cells both constants were a median 2% above those of a method in VASP, whose static constant erred by about 25% against measured oxides. That one was 1.6 to 1.8 times too high for five of nine films with much La or Zr, and only 0.4 to 0.6 of the four highest measured constants, those of Nb₂O₅, SrTa₂O₆, LaLuO₃ and a bismuth borate.", "electronic_dielectric_constant": 3.89, "static_dielectric_constant": 18.7, "mean_born_charges_e": {"O": -2.35, "Si": 4.04, "Ta": 6.05}}, "run_times": ["r²SCAN+rVV10 relaxation, perturbation theory with a field and Allen–Feldman sums in our DFT code (102 atoms): 653 s on 16 vCPUs (AMD EPYC)."]}